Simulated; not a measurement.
{"formula": "MgPdPt14", "space_group": "P4/mmm", "property": "Bader charges", "method": {"name": "r²SCAN, with Bader's analysis of the density", "program": "our DFT code", "known_error": "In our tests on over 100 crystals, our DFT code's and VASP's mean charges of an element differed by 0.01 e in the median, and by about 0.3 e at most, in perchlorates, where our DFT code's match a calculation with all the electrons."}, "notes": ["Sites are numbered by element in the order of the structure's list, and are given only where an element's atoms differ by 0.05 e or more.", "A Bader charge is not an oxidation state: in a salt it's usually smaller, and in an alloy it also counts how the atoms share the space.", "Our own script averages the atoms' charges, and gives any maximum of the density on a bond between two like atoms of a non-metal or metalloid to those atoms.", "Electrons between the atoms, as in an electride, count as an atom's unless the density has a maximum there.", "The values leave out spin–orbit coupling."], "values": {"mean_charges_e": {"Mg": 1.66, "Pd": 0.18, "Pt": -0.13}, "charges_of_unlike_sites_e": {"Pt1": 0.01, "Pt2": -0.02, "Pt3": -0.03, "Pt4": -0.26, "Pt5": -0.16}, "mean_basin_volumes_Å3": {"Mg": 4.8, "Pd": 13.4, "Pt": 16.1}}, "structure": {"cell": {"a": 5.54, "c": 7.936}, "sites": [["Mg", "1a", 0, 0, 0], ["Pd", "1c", 0.5, 0.5, 0], ["Pt", "1b", 0, 0, 0.5], ["Pt", "1d", 0.5, 0.5, 0.5], ["Pt", "2e", 0, 0.5, 0.5], ["Pt", "2f", 0, 0.5, 0], ["Pt", "8r", 0.2492, 0.2492, 0.2471]], "relaxed_in": "r²SCAN", "starting_structure": "a calculated one from the Alexandria database"}, "ground_state": {"method": "r²SCAN", "program": "our DFT code", "energy_above_hull_meV_per_atom": 15, "magnetic_order": "none"}, "run_times": {"this_property": ["Our DFT code, r²SCAN single point with Bader charges (16 atoms, 864 k-points): 21 s on 16 vCPUs (AMD EPYC)."]}}